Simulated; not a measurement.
{"series": "Sr on Sc's site in different crystals", "what_changes": "the host, in order of its band gap", "about": "These values are gathered from the members' own records, and the series may have further members that aren't given here. A pair of members is compared in the methods that have both. The methods disagree on it if two put it in opposite orders, each by more than any stated margin, and it's otherwise too close to tell if one is within that margin. Signs are counted likewise. A percentage is null where the mean size is within the margin. Agreement between methods doesn't show that they're right.", "quantities": [{"quantity": "the acceptor level, at which it turns negative, in eV above the valence-band top", "methods_and_checks": ["Each member is one guest atom in a supercell at one k-point, corrected for the cell's size, and usually by a larger cell in r²SCAN, which in narrow gaps has four. With VASP its structures were searched for in PBEsol and relaxed in r²SCAN, with rVV10 where that is named. The hybrids HSE06 and DD-RSH-CAM, in our DFT code, start mainly from those and from each other's, and r²SCAN's levels are set against HSE06's band edges, so the three aren't independent. Spin–orbit coupling is left out. Where an element has several sites, members may be on different ones. A value that isn't settled is left out, and the members' own records have further doubts. On 104 measured levels r²SCAN was 14% of the gap off on average, which passed our mark. It missed on 3d metals on a site and in Ge. On 105 measured levels HSE06 was 13% of the gap off on average, which passed our mark. It missed on 3d metals on a site, on interstitials and in Ge. On 98 measured levels DD-RSH-CAM was 16% of the gap off on average, which passed our mark. It missed on 3d metals on a site, on interstitials, in Ge, on single acceptors, on interstitial hydrogen and on 3d metals. The tests of the method as it's run here weren't blind: the calculation, and our rules for which values count, were refined after results on those cases had been seen, though nothing was fitted to them. In earlier blind tests against measurement, all three passed our mark on hydrogen and missed it on single donors, and r²SCAN passed it on 3d metals and missed it on single acceptors. A level in the gap is never negative, so the tally of signs says nothing here."], "members": [{"member": "Sc2O3 (Ia-3)", "note": "It is (+1/−1) in HSE06 and DD-RSH-CAM. It rests on a trapped carrier's orbital in r²SCAN.", "r²SCAN": 0.98, "HSE06": 0.95, "DD-RSH-CAM": 1.82}, {"member": "ScAl7N8 (Cm)", "note": "It rests on a trapped carrier's orbital in r²SCAN.", "r²SCAN": 1.98, "HSE06": 1.64, "DD-RSH-CAM": 2.26}], "agreement": {"margin": 0.05, "all methods": {"on_each_member's_sign": {"agree": 2, "disagree": 0}, "on_each_pair's_order": {"agree": 1, "disagree": 0}}, "HSE06 against r²SCAN": {"on_each_member's_sign": {"agree": 2, "disagree": 0}, "on_each_pair's_order": {"agree": 1, "disagree": 0}, "mean_difference": -0.185, "mean_absolute_difference_as_percent_of_the_mean_size": 12.5, "mean_absolute_difference_in_changes_between_members_as_percent_of_their_mean_size": 31.0}, "DD-RSH-CAM against r²SCAN": {"on_each_member's_sign": {"agree": 2, "disagree": 0}, "on_each_pair's_order": {"agree": 1, "disagree": 0}, "mean_difference": 0.56, "mean_absolute_difference_as_percent_of_the_mean_size": 37.8, "mean_absolute_difference_in_changes_between_members_as_percent_of_their_mean_size": 56.0}}}, {"quantity": "formation energy from the elements at 0 K, with the Fermi level in mid-gap, in eV", "methods_and_checks": ["The guest comes from its element at 0 K, and any atom that it replaces returns to its own, so no compound limits their chemical potentials. The Fermi level is in the middle of HSE06's gap, and each method has its own lowest charge there. The elements have r²SCAN's structures and magnetic orders in each method, but for weak moments and moves worth under 0.05 eV, and any change that r²SCAN found in a larger supercell is added in each. Unless it's noted otherwise, the r²SCAN and rev-vdW-DF2 values are VASP's, shifted by our DFT code's difference from it on single points in r²SCAN. The HSE06 value comes from the same code and supercells as its levels, with no dispersion forces. The rev-vdW-DF2 value comes from single points in VASP on r²SCAN's structures and spins, at each charge within 0.5 eV of the lowest in r²SCAN. HSE06's and rev-vdW-DF2's formation energies haven't been checked against measurements."], "members": [{"member": "Sc2O3 (Ia-3)", "note": "HSE06's value rests on elemental Sc, and a hybrid is poorly suited to a metal with partly filled d bands.", "r²SCAN": 3.66, "HSE06": 3.92, "rev-vdW-DF2": 3.27}, {"member": "ScAl7N8 (Cm)", "note": "HSE06's value rests on elemental Sc, and a hybrid is poorly suited to a metal with partly filled d bands.", "r²SCAN": 5.3, "HSE06": 5.39, "rev-vdW-DF2": 4.97}], "agreement": {"margin": 0.1, "all methods": {"on_each_member's_sign": {"agree": 2, "disagree": 0}, "on_each_pair's_order": {"agree": 1, "disagree": 0}}, "HSE06 against r²SCAN": {"on_each_member's_sign": {"agree": 2, "disagree": 0}, "on_each_pair's_order": {"agree": 1, "disagree": 0}, "mean_difference": 0.175, "mean_absolute_difference_as_percent_of_the_mean_size": 3.9, "mean_absolute_difference_in_changes_between_members_as_percent_of_their_mean_size": 10.4}, "rev-vdW-DF2 against r²SCAN": {"on_each_member's_sign": {"agree": 2, "disagree": 0}, "on_each_pair's_order": {"agree": 1, "disagree": 0}, "mean_difference": -0.36, "mean_absolute_difference_as_percent_of_the_mean_size": 8.0, "mean_absolute_difference_in_changes_between_members_as_percent_of_their_mean_size": 3.7}}}]}